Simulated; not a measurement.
{"formula": "TiIr2Be", "space_group": "Fm-3m", "property": "Bader charges", "method": {"name": "r²SCAN, with Bader's analysis of the density", "program": "our DFT code", "known_error": "In our tests on over 100 crystals, our DFT code's and VASP's mean charges of an element differed by 0.01 e in the median, and by about 0.3 e at most, in perchlorates, where our DFT code's match a calculation with all the electrons."}, "notes": ["A Bader charge is not an oxidation state: in a salt it's usually smaller, and in an alloy it also counts how the atoms share the space.", "Our own script averages the atoms' charges, and gives any maximum of the density on a bond between two like atoms of a non-metal or metalloid to those atoms.", "Electrons between the atoms, as in an electride, count as an atom's unless the density has a maximum there.", "The values leave out spin–orbit coupling."], "caution": "The crystal's structure or ground state is in some doubt; see the notes after the results.", "values": {"mean_charges_e": {"Ti": 1.61, "Ir": -1.6, "Be": 1.59}, "mean_basin_volumes_Å3": {"Ti": 7.9, "Ir": 20.9, "Be": 2.2}}, "structure": {"cell": {"a": 5.919}, "sites": [["Ti", "4a", 0, 0, 0], ["Ir", "8c", 0.25, 0.25, 0.25], ["Be", "4b", 0.5, 0.5, 0.5]], "relaxed_in": "r²SCAN", "starting_structure": "a calculated one from the Open Quantum Materials Database"}, "ground_state": {"method": "r²SCAN", "program": "our DFT code", "energy_above_hull_meV_per_atom": 0, "magnetic_order": "none"}, "notes_on_the_results": {"notes": ["The remaining notes are on the crystal's structure and ground state.", "The ground state's bands, in r²SCAN, touch or overlap only slightly, and that functional can close a real gap."]}, "run_times": {"this_property": ["Our DFT code, r²SCAN single point with Bader charges (4 atoms, 16×16×16 k-mesh): 7 s on 4 vCPUs (Intel Xeon)."]}}